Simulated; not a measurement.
{"formula": "Cu2PdF8", "space_group": "C2/m", "property": "one free layer's structure and bands, and the energy to peel it off the crystal", "method": {"name": "r²SCAN+rVV10, with HSE06 for the gap that is marked so", "program": "dft", "known_error": "Layers with moments or a Hubbard U are all but untested against measurement, and in our tests of r²SCAN+rVV10 on others its exfoliation energies lay within the wide scatter of measurements for three crystals and 35% under the one measurement for a fourth, the gaps of 11 monolayers were on average a fifth narrower than tunnelling spectra give on a substrate (which itself narrows them), and the ionisation energies of three dichalcogenides were within 0.15 eV of the usual values on a substrate, so that with the narrow gaps their affinities came out 0.4 to 0.6 eV too large, while wide-gap BN's ionisation energy was 1.5 eV too small. Those tests were all without HSE06."}, "notes": ["The gap is called direct or indirect in the zone of the layer's magnetic cell.", "Here k is in the reciprocal vectors of the layer's cell.", "The layer's values leave out spin–orbit coupling.", "The free layer keeps the order of spins that it has within the crystal, and no other was tried.", "The layer was relaxed with about 14 Å of vacuum between its images, keeping its symmetry, and wasn't tested for distortions or unstable vibrations. Its cell is converged to about 0.3% by its stress, with any steps made between relaxations in fixed cells.", "The space group and the ground state are the bulk crystal's, as are the sizes of the errors in the later notes, though their warnings about the method hold for the layer too.", "The remaining notes are on the crystal's structure and ground state.", "Without a U, the gap in r²SCAN+rVV10 of a compound with moments on an open d shell can be several times too narrow.", "r²SCAN+rVV10 can choose the wrong magnetic order, or give one to a crystal that really has none."], "caution": "Some of these results are doubtful; see the notes after them.", "values": {"exfoliation_energy_meV_per_Å2": 24.1, "exfoliation_energy_meV_per_atom": 82, "layer_band_gap_eV": 1.32, "layer_gap_is_direct": null, "layer_least_direct_gap_eV": 1.33, "layer_least_direct_gap_at": "a point near k = (0.24, −0.06)", "layer_band_gap_hse06_eV": 3.42, "layer_ionisation_energy_eV": 8.13, "layer_electron_affinity_eV": 6.81, "layer_magnetic_order": "antiferromagnetic", "layer_thickness_between_outermost_nuclei_Å": 2.47, "layer_strain_when_freed_percent": {"least": -3.3, "greatest": 3.7}, "layer_spacing_in_the_crystal_Å": 3.51, "shortest_contact_between_layers_Å": 2.48}, "structure": {"free_layer": {"layer_group_in_its_standard_setting": "p112/m", "cell": {"a": 7.638, "b": 9.948, "gamma": 100.55}, "columns": ["element", "x", "y", "height_Å", "moment_within_its_sphere_μB"], "atoms": [["Cu", 0.3127, 0.2505, 0.0, 0.72], ["Cu", 0.3127, 0.7505, 0.0, -0.72], ["Cu", 0.6873, 0.2495, 0.0, 0.72], ["Cu", 0.6873, 0.7495, 0.0, -0.72], ["Pd", 0.0, 0.0, 0.0, 0.0], ["Pd", 0.0, 0.5, 0.0, 0.0], ["F", 0.13, 0.1283, -1.237, 0.02], ["F", 0.13, 0.6283, -1.237, -0.02], ["F", 0.87, 0.3717, -1.237, 0.02], ["F", 0.87, 0.8717, -1.237, -0.02], ["F", 0.1954, 0.4007, 0.0, 0.01], ["F", 0.1954, 0.9007, 0.0, -0.01], ["F", 0.4667, 0.1261, 0.0, 0.15], ["F", 0.4667, 0.6261, 0.0, -0.15], ["F", 0.5333, 0.3739, 0.0, 0.15], ["F", 0.5333, 0.8739, 0.0, -0.15], ["F", 0.8046, 0.0993, 0.0, 0.01], ["F", 0.8046, 0.5993, 0.0, -0.01], ["F", 0.13, 0.1283, 1.237, 0.02], ["F", 0.13, 0.6283, 1.237, -0.02], ["F", 0.87, 0.3717, 1.237, 0.02], ["F", 0.87, 0.8717, 1.237, -0.02]], "relaxed_in": "r²SCAN+rVV10"}, "bulk_crystal": {"cell": {"a": 7.89, "b": 7.025, "c": 4.837, "beta": 102.39}, "sites": [["Cu", "4i", 0.3223, 0, 0.5266], ["Pd", "2a", 0, 0, 0], ["F", "4i", 0.1909, 0, 0.8089], ["F", "4i", 0.4485, 0, 0.2451], ["F", "8j", 0.1302, 0.1748, 0.2747]], "relaxed_in": "r²SCAN+rVV10", "starting_structure": "a calculated one from the Alexandria database"}}, "ground_state": {"method": "r²SCAN+rVV10", "program": "dft", "energy_above_hull_meV_per_atom": 87, "magnetic_order": "antiferromagnetic"}, "notes_on_the_results": {"notes": ["The layer's gap comes out indirect, with its valence top at k = (0.5, −0.5) and its conduction bottom at a point near k = (0.24, −0.06), but by under 0.1 eV, too little for the method to settle.", "In HSE06, by the DFT code, at the same positions and without spin–orbit coupling, the layer's gap is 3.42 eV. The crystal's gap in HSE06 is 2.97 eV.", "The cell given is the layer's magnetic one, with 2 times the area of its chemical cell.", "The shortest contact between the crystal's layers is Cu–F, which may be partly a chemical bond, unlike those in the van der Waals crystals of our tests.", "The longer bonds between the layers would make the crystal count as three-dimensional if all were about 0.1 Å shorter, so calling it layered says little about how firmly the layers hold.", "The remaining notes are on the crystal's structure and ground state.", "Another structure of this formula, one built by analogy with a form of PdAu₂F₈, in space group P2_1/c, lies 56 meV per atom below the crystal."]}, "run_times": {"this_property": ["r²SCAN+rVV10 single point, 15 runs (22 atoms, spin-polarised): from 13 s to 27 s (both of those: 72 k-points) on 16 vCPUs, summing to 4.2 min.", "r²SCAN+rVV10 relaxation in a fixed cell, 6 runs (22 atoms, 9 k-points, spin-polarised, cell with vacuum): from 19 s (6 steps) to 24 s (5 steps) on 16 vCPUs, summing to 2.2 min.", "r²SCAN+rVV10 single point with band energies, 2 runs (22 atoms, 9 k-points, spin-polarised, cell with vacuum): 29 s (bands at 21 k-points) and 39 s (bands at 38 k-points) on 16 vCPUs (AMD EPYC).", "HSE06 single point with band energies (22 atoms, 4 k-points, bands at 2 k-points, spin-polarised, cell with vacuum): 51 s on 32 vCPUs (Intel Xeon).", "HSE06 single point with band energies (22 atoms, 30 k-points, bands at 3 k-points, spin-polarised): 49 s on 16 vCPUs (AMD EPYC).", "Together these used 2.7 vCPU-hours."]}}